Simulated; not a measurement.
{"fragment": "SiCl3", "formula": "SiCl3", "face": "Rh(100)", "about": "Part of a network of reactions for the thermal atomic layer deposition of Rh on itself. The slab was cut from the crystal at rev-vdW-DF2's lattice (a = 3.811 Å), and is 7.6 Å thick, with its lowest 60% of atoms held. In rev-vdW-DF2 its surface energy is 14% above that of the lowest face that was tried, (111). In rev-vdW-DF2's tests of this slab with Cl, CO and an adatom, a finer k-mesh than the energies' moved an energy of adsorption by up to 0.01 eV (0.6%), a wider cell (where the site was the same) by 0.007 eV (0.4%), and more held layers by 0.02 eV (1.1%), where the percentages are of those energies' mean size.", "method": "Plane-wave PAW DFT. rev-vdW-DF2 made the structures and vibrations, from starts that learned potentials proposed, and r²SCAN+rVV10, optB88-vdW and RPBE are single points on those structures. optB88-vdW is close kin to rev-vdW-DF2, so their agreement shows little, and RPBE has no dispersion, so it binds large fragments too weakly. A star marks what is adsorbed. Each fragment is alone in its cell on a clean face, where a film that grows is crowded and rough. Energies are electronic, with no zero-point energy unless they say so. The slab is Rh80, with its lowest 48 atoms held, in a cell of 1.16 nm² by 25 Å, with a dipole correction. Its k-mesh is 2×2 shifted for structures and 3×3 for energies, which are extrapolated from a Gaussian smearing of 0.2 eV. Each energy had a search for lower electronic states. rev-vdW-DF2's also tested for a magnet, and the other methods have spin only where it found one. Free molecules and solids were relaxed in rev-vdW-DF2 too, in cells and meshes of their own, and each method has one cutoff for them and the slab. Atoms count as bonded within 1.22 times the sum of their covalent radii plus 0.1 Å, and hollows of different stacking aren't told apart. Wavenumbers are with the slab held still, so by the reduced mass the stretch of a bond to one of its atoms is too low, by up to about half where that atom is much the lighter.", "search": "The learned potential PET-MAD relaxed 112 starts, which were made by docking it at random sites. It then tried 64 changes to the lowest. Another learned potential relaxed 144 more starts. DFT relaxed 5 of the proposed structures.", "known_errors": ["Against 9 binding energies of H, O and small molecules on Ru, Rh and Ir, derived from measurements, the mean absolute error was 0.33 eV (29% of the mean size) in rev-vdW-DF2, 0.49 (43%) in r²SCAN+rVV10, 0.33 (29%) in optB88-vdW and 0.29 (25%) in RPBE. In rev-vdW-DF2, all of them were too strong. RPBE's error is mostly that of NH₃ and two alkanes, which it binds too weakly or not at all. In rev-vdW-DF2, 7 differences between them of over 0.2 eV (0.61 on average) were 25% off, and 100% had the right sign. So rev-vdW-DF2 missed our pass mark (0.2 eV and 25%, with differences under 50% off and 85% right in sign). Trends between faces are barely tested. No measured case had a halogen, a precursor or a large ligand, or was on Mo or a compound.", "A random 75 early fragments were searched again, about three times as hard and from another seed. In rev-vdW-DF2 that found a state over 0.1 eV lower (3% of a mean formation energy) in 6 of them, by at most 0.8 eV. The larger ones among them had had about 50 to 65 starts on PET-MAD, where later ones have 112."], "first_starts_that_became_something_else_on_PET-MAD": {"SiCl* + 2 Cl*": 49, "3 Cl* + Si*": 1}, "formation_energy_eV": {"reaction": "3 HCl(g) + SiH4(g) → SiCl3* + 3.5 H2(g)", "rev-vdW-DF2": -4.42, "r²SCAN+rVV10": -4.85, "optB88-vdW": -4.45, "RPBE": -2.93, "range": "1.92 eV, 46% of their mean size (0.43 eV without RPBE)", "signs": "agree"}, "in_rev-vdW-DF2": {"bonded": "Cl to 1 Rh; Si to 2 Rh; Cl to 2 Rh", "bonds_to_the_slab_Å": {"Cl1–Rh(s)": [2.51], "Si2–Rh(s)": [2.25, 2.67], "Cl4–Rh(s)": [2.51, 2.58]}, "own_bonds_Å": {"Cl1–Si2": 2.19, "Si2–Cl3": 2.07, "Si2–Cl4": 2.25}, "bader_charge_e": 0.05, "bader_charges_e": {"Cl1": -0.62, "Si2": 1.97, "Cl3": -0.71, "Cl4": -0.58}, "work_function_eV": {"clean": 5.37, "with_it": 5.32}, "d_band_centre_of_the_bonded_atoms_when_clean_eV": -1.69, "largest_move_of_a_slab_atom_Å": 0.11, "wavenumbers_cm-1": "28 50 64 83 117 143 168 174 245 328 392 517", "structure_Å": "Cl1 0.00 0.00 2.60; Si2 1.95 0.77 2.00; Cl3 3.04 0.52 3.74; Cl4 1.46 2.96 2.18; Rh(s) 0.15 0.24 0.11; Rh(s) 2.89 0.23 0.03; Rh(s) 0.11 2.98 0.06; Rh(s) 2.93 2.96 0.06"}, "doubts": ["Some of these results are doubtful; see the notes after them."], "notes_on_the_results": {"doubts": ["In DFT 2 of its 5 starts didn't stay whole, and the lowest of those became SiCl* + 2 Cl*, so this minimum may be a high and short-lived one, whose energy is no guide to how strongly the face binds it."]}, "run_times": ["a search for a fragment's poses with the learned potential PET-MAD (84 atoms): 629 s on 16 vCPUs (AMD EPYC).", "relaxations with a learned potential, and not DFT (84 atoms): 18 s on one shared H100.", "rev-vdW-DF2 relaxation of a slab, 6 runs (80 to 84 atoms): 67 to 210 s each on 16 vCPUs (AMD EPYC, Intel Xeon).", "rev-vdW-DF2 single point on a slab, with a search for lower electronic states, 3 runs (80 to 84 atoms): 36 to 560 s each on 16 vCPUs (AMD EPYC).", "r²SCAN+rVV10 single point on a slab, with a search for lower electronic states, 2 runs (80 to 84 atoms): 157 to 205 s each on 16 vCPUs (AMD EPYC).", "optB88-vdW single point on a slab, with a search for lower electronic states, 2 runs (80 to 84 atoms): 69 to 129 s each on 16 vCPUs (AMD EPYC, Intel Xeon).", "RPBE single point on a slab, with a search for lower electronic states, 2 runs (80 to 84 atoms): 65 to 153 s each on 16 vCPUs (AMD EPYC, Intel Xeon).", "rev-vdW-DF2 force constants of an adsorbate by finite differences in the DFT code (84 atoms): 428 s on 16 vCPUs (AMD EPYC)."]}